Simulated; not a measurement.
{"formula": "Mg2PdAu2", "space_group": "C2/m", "property": "Mössbauer parameters", "of": {"nucleus": "197Au"}, "method": {"name": "r²SCAN", "program": "dft", "known_error": "Those of linear gold(I) were 11 to 38% too small, and those of square-planar gold(III) up to 1.9 mm/s off, most of all where the measured one is near zero."}, "notes": ["Spin–orbit coupling is left out, which can move the gradients at and beside Au. In our tests it moved some heavy elements' by next to nothing, and Bi's in Bi₂Se₃ by over half.", "The line was fitted to shifts from −1.47 to +2.45 mm/s, so one outside that range may be further off."], "structure": {"cell": {"a": 7.67, "b": 4.52, "c": 5.411, "beta": 116.92}, "sites": [["Mg", "4i", 0.3941, 0, 0.187], ["Pd", "2a", 0, 0, 0], ["Au", "4i", 0.2069, 0, 0.62]], "relaxed_in": "r²SCAN", "starting_structure": "a calculated one from the Alexandria database"}, "values": {"sites": {"Au": {"isomer_shift_mm_per_s": null, "quadrupole_splitting_mm_per_s": -0.56, "Vzz_1e21_V_per_m2": -5.32, "asymmetry": 0.05, "Vzz_axis": "along its bonds to Mg and Pd"}}}, "ground_state": {"method": "r²SCAN", "program": "dft", "energy_above_hull_meV_per_atom": 54, "magnetic_order": "none"}, "notes_on_the_results": {"notes": ["The parameters are for atoms at rest. Velocities are for the γ ray of 77.3 keV. The splitting has the sign of eQVzz, for the ground level's tabulated quadrupole moment Q of +547 mb (Stone, IAEA, INDC(NDS)-0833, 2021).", "At Au the isomer shift comes out as +2.66 mm/s.", "At Au, a coarser mesh of k-points changes the quadrupole splitting by 0.05 mm/s.", "By Löwdin's projections in the DFT code, Au's d orbitals hold 9.80 electrons, and dxy + dx²−y² − (dxz + dyz)/2 − dz² is 0.00, with z along the axis of Vzz. These counts move charge from anions to cations, so they compare only between sites with like neighbours, and to about 0.03 electron. A positive imbalance makes Vzz more positive, but uneven p orbitals, which aren't counted, often outweigh it.", "The isomer shift is against a source in Pt, from the density at the nucleus by a straight line that is fitted to the measured shifts of 12 sites. It misses those by nearly a fifth of their range, so the shift isn't given as a value."]}, "run_times": {"this_property": ["r²SCAN single point with electric field gradients (5 atoms, 4,860 k-points): 3.1 min on 4 vCPUs (Intel Xeon).", "r²SCAN single point with electric field gradients on a coarser k-mesh as a check (5 atoms, 2,160 k-points): 32 s on 4 vCPUs (Intel Xeon).", "r²SCAN single point (5 atoms, 1,089 k-points): 37 s on 4 vCPUs (Intel Xeon).", "Together these used 17 vCPU-minutes."]}}